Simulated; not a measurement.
{"formula": "ZrV4Mo5", "space_group": "P4/mmm", "property": "relaxed structure and formation energy", "method": {"name": "r²SCAN", "program": "dft", "known_error": "On alloys and other crystals with few anions or none in our tests, it missed measured formation enthalpies by 0.05 eV per atom and volumes by 1.5% on average. Its competing phases and elements may have used any of our builds. Put on one zero, their energies agreed within 0.13 meV per atom in nine of ten, but about one magnetic run in fifty ended in another state."}, "notes": ["The hull is built from a list of measured and predicted phases of these elements, in the same method. Most of those were relaxed by a learned potential and then loosely by DFT, which in a few left the potential's cell as it was.", "In our tests the cohesive energies of 22 transition metals missed by 0.4 eV per atom on average, and a compound carries its elements' errors in proportion.", "The states at the Fermi level are averaged over about 0.1 eV.", "A label such as V1 counts that element's sites, in the structure's order.", "The formation energy is relative to ω-Zr (lower in r²SCAN than its usual form), bcc V and bcc Mo.", "Our list of phases has no other structure of this formula, so none was compared."], "structure": {"cell": {"a": 3.094, "c": 15.793}, "sites": [["Zr", "1a", 0, 0, 0], ["V", "2g", 0, 0, 0.2102], ["V", "2g", 0, 0, 0.4041], ["Mo", "1d", 0.5, 0.5, 0.5], ["Mo", "2h", 0.5, 0.5, 0.1181], ["Mo", "2h", 0.5, 0.5, 0.3082]], "relaxed_in": "r²SCAN", "before_relaxation": {"source": "a guess, made by putting other elements into a known structure and scaling its cell", "space_group": "P4/mmm", "cell": {"a": 3.119, "c": 15.73}, "sites": [["Zr", "1a", 0, 0, 0], ["V", "2g", 0, 0, 0.203], ["V", "2g", 0, 0, 0.4013], ["Mo", "1d", 0.5, 0.5, 0.5], ["Mo", "2h", 0.5, 0.5, 0.1063], ["Mo", "2h", 0.5, 0.5, 0.3024]]}}, "values": {"formation_energy_eV_per_atom": -0.051, "energy_above_hull_meV_per_atom": 81, "cohesive_energy_eV_per_atom": 5.3, "band_gap_eV": 0.0, "states_at_fermi_level_per_eV_per_atom": 0.86, "unenhanced_sommerfeld_coefficient_mJ_per_K2_per_mol_of_atoms": 2.02, "density_g_per_cm3": 8.51, "volume_Å3_per_atom": 15.12, "magnetic_order": "none", "dimensions_of_bonding": 3, "is_polar": false, "nearest_neighbours_Å": {"V–Mo": 2.63, "Zr–Mo": 2.87}, "neighbours": {"Zr": "8 Mo at 2.87 Å, 4 Zr at 3.09 Å and 2 V at 3.32 Å", "V1": "8 Mo (4 at 2.63 and 4 at 2.68 Å), 5 V (1 at 3.06 and 4 at 3.09 Å) and 1 Zr at 3.32 Å", "V2": "8 Mo at 2.66 Å and 6 V (1 at 3.03, 1 at 3.06 and 4 at 3.09 Å)", "Mo1": "8 V at 2.66 Å and 6 Mo (2 at 3.03 and 4 at 3.09 Å)", "Mo2": "4 V at 2.63 Å, 4 Zr at 2.87 Å and 5 Mo (1 at 3.00 and 4 at 3.09 Å)", "Mo3": "8 V (4 at 2.66 and 4 at 2.68 Å) and 6 Mo (1 at 3.00, 1 at 3.03 and 4 at 3.09 Å)"}, "lowest_mixture_of_other_formulas": [{"formula": "VMo", "space_group": "Pm-3m", "share_of_atoms": 0.7, "formation_energy_eV_per_atom": -0.13, "structure_is_from": "OQMD"}, {"formula": "Zr2VMo3", "space_group": "R-3m", "share_of_atoms": 0.3, "formation_energy_eV_per_atom": -0.134, "structure_is_from": "Alexandria"}], "energy_above_that_mixture_meV_per_atom": 81}, "notes_on_the_results": {"notes": ["DFT reaches this structure both by itself and after a learned potential has taken the relaxation's first steps. No distortion of lower symmetry was looked for, except any that an order of spins or orbitals brings, so the crystal may be unstable against one.", "No lower state came from starting with parallel or opposed spins."]}, "run_times": {"relaxation_and_ground_state": ["The learned potential PET-OMat, first guess at the structure, which DFT may not use (10 atoms): 7 s on 4 vCPUs (AMD EPYC).", "r²SCAN single point, 19 runs (10 atoms): from 9 s (256 k-points, light settings) to 25 s (256 k-points, spin-polarised, light settings) on 4 vCPUs (AMD EPYC), summing to 6.2 min.", "r²SCAN single point, 2 runs (20 atoms, 128 k-points, spin-polarised, light settings): 13 to 15 s each on 16 vCPUs (AMD EPYC).", "r²SCAN relaxation (10 atoms, 288 k-points, 5 steps): 9 s on 16 vCPUs (AMD EPYC).", "r²SCAN relaxation (10 atoms, 98 k-points, 6 steps): 15 s on 4 vCPUs (AMD EPYC).", "r²SCAN single point with band energies (10 atoms, 324 k-points, bands at 162 k-points): 12 s on 16 vCPUs (AMD EPYC).", "Together these used 40 vCPU-minutes."]}}